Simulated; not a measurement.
{"formula": "SrCO3", "space_group": "Pnma", "property": "point defect", "of": {"defect": "interstitial Li"}, "method": {"name": "HSE06 supercell at one k-point, with the atoms held where r²SCAN left them after a search in PBEsol, and corrected for its size", "program": "VASP 6.6.1, with our DFT code for the band gap and the permittivities, and pydefect 0.10.1 for the correction"}, "notes": ["Charges from +1 to −1 were calculated, in a supercell of 80 atoms whose images lie 10.3 Å apart. There, at one mean-value k-point, away from Γ, VASP relaxed seven defect structures with PBEsol, and then, with r²SCAN, the best at each charge that the defect held. A relaxation stops, often at its first step in the second functional, once it is predicted to gain under 4 meV more in the first or 8 meV in the second, and that gain is counted. One that runs out of steps may have up to 50 meV left. The size correction (after Kumagai and Oba) uses a static permittivity of 6.3 to 7.9 by axis.", "A charge more negative than 0 would be unusual for this defect, and isn't counted.", "Only its likeliest places were calculated, so a lower one may have been missed. Only the nearest neighbours are listed, so longer bonds may be left out.", "The remaining notes are on the crystal's structure and ground state.", "The gap in r²SCAN is typically 20 to 30% too narrow, by our tests."], "caution": "Some of these results are doubtful; see the notes after them.", "values": {"host_band_gap_eV": 6.44, "stable_charges": [1], "further_charges_may_be_stable": true, "transition_levels": []}, "structure": {"cell": {"a": 5.987, "b": 5.114, "c": 8.434}, "sites": [["Sr", "4c", 0.2434, 0.25, 0.0837], ["C", "4c", 0.087, 0.25, 0.7416], ["O", "4c", 0.0963, 0.25, 0.5894], ["O", "8d", 0.0876, 0.0321, 0.8183]], "relaxed_in": "r²SCAN", "starting_structure": "a measured one from the Crystallography Open Database"}, "ground_state": {"method": "r²SCAN", "program": "our DFT code", "energy_above_hull_meV_per_atom": 0, "magnetic_order": "none"}, "notes_on_the_results": {"notes": ["VASP then ran HSE06 on three of the defect's structures and on the perfect cell, with the atoms held. Those are the states that were stable in r²SCAN or might become so, and the hybrid hasn't tested any other charge. The valence-band top is the perfect cell's highest level, moved by r²SCAN's step from its k-point to the true top, and the gap of 6.4 eV is HSE06's by our DFT code.", "The study in r²SCAN has these doubts. At a charge of −1, but for the move of the conduction-band bottom to HSE06's, electrons are bound hardly more deeply than in the perfect crystal, if at all, and may lie on the host. So that charge isn't counted. Whether a charge more negative than +1 is stable isn't known, since that turns on an energy that this method can't give. The hybrid ran only on its structures, so a level beside a charge of −1 isn't settled here either.", "As the Fermi level rises through the gap, the defect's charge seems to go from +1 to −1. (+1/−1) isn't settled, and came out 4.86 eV above the valence-band top and 1.59 eV below the conduction-band bottom. It takes more than one electron at once (negative U), and there the charge 0 lies 0.90 eV higher.", "Counting from the valence-band top, the study from r²SCAN's energies, in the same gap, has (+1/−1) at 4.79 eV. Not all of that study's levels are settled.", "At a charge of +1, it has 3 O at 1.81 to 1.88 Å. At a charge of −1, it has 3 O at 1.79 to 1.94 Å, and 2 C atoms have moved 0.6 to 0.7 Å off their sites.", "At a charge of −1 the defect has more electrons than its kind usually holds. The extra electrons may be trapped on the host's atoms beside it, and no run shows whether they would be lower if trapped far away.", "HSE06 often makes so wide a gap too narrow, by a few tenths of an eV or, in the widest, by over 2 eV, so levels may lie further from one edge or both than is given, and one just inside the true gap may be missed."], "on_the_method": {"known_error": "This sort of defect wasn't checked systematically, but donors' levels deeper than 0.1 eV were 0.3 eV from measured ones on average, and anion vacancies' 0.5 eV."}}, "run_times": {"this_property": ["Our DFT code, r²SCAN single point (20 atoms, 36 k-points): 4 s on 4 vCPUs (AMD EPYC).", "Our DFT code, HSE06 single point with band energies (20 atoms, 24 k-points, bands at 1 k-point): 35 s on 16 vCPUs (Intel Xeon).", "Our DFT code, r²SCAN single point with band energies (20 atoms, 90 k-points, bands at 4 k-points): 10 s on 4 vCPUs (AMD EPYC).", "Our DFT code, r²SCAN DFPT Γ-point phonons, permittivity and Born charges with their ground state (20 atoms, 36 k-points, further k-points of its own for the field's response): 32 s on 16 vCPUs (AMD EPYC).", "pydefect, finite-size charge corrections, 9 runs: 2 to 3 s each on 4 vCPUs, summing to 22 s.", "Its runs, timed or not, include those on the perfect crystal, and the semilocal search for the defect's structures."]}}